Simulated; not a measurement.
{"formula": "Sr2Sb3", "space_group": "P2_1/c", "property": "band gap under pressure", "method": {"name": "r²SCAN+rVV10, from cells of slightly less and more volume with the shape and atoms relaxed, at 0 K", "program": "dft", "known_error": "In our tests of r²SCAN on nine mostly stiff crystals without moments, the gap's dE/d ln V was on average 1.0 eV from the measured one and its dE/dP 7 meV per GPa, though a soft crystal's error per GPa can be many times that."}, "notes": ["The slopes leave out spin–orbit coupling, which can change them."], "caution": "The crystal's structure or ground state is in some doubt; see the notes after the results.", "structure": {"cell": {"a": 6.687, "b": 12.99, "c": 15.247, "beta": 90.2}, "sites": [["Sr", "4e", 0.0084, 0.2223, 0.2434], ["Sr", "4e", 0.2466, 0.1266, 0.9949], ["Sr", "4e", 0.2535, 0.6239, 0.0047], ["Sr", "4e", 0.4894, 0.529, 0.2465], ["Sb", "4e", 0.0289, 0.0296, 0.6635], ["Sb", "4e", 0.0902, 0.546, 0.6548], ["Sb", "4e", 0.2346, 0.116, 0.423], ["Sb", "4e", 0.2642, 0.6326, 0.4274], ["Sb", "4e", 0.4194, 0.7041, 0.659], ["Sb", "4e", 0.4671, 0.2219, 0.6586]], "relaxed_in": "r²SCAN+rVV10", "starting_structure": "a calculated one from the Materials Project"}, "values": {"gap_slope_with_pressure_meV_per_GPa": -44.0, "gap_slope_with_log_volume_eV": 1.58, "least_direct_gap_slope_with_log_volume_eV": 2.61, "hydrostatic_bulk_modulus_GPa": 35.9}, "ground_state": {"method": "r²SCAN+rVV10", "program": "dft", "energy_above_hull_meV_per_atom": 0, "band_gap_eV": 0.32, "band_gap_with_spin_orbit_eV": 0.31, "magnetic_order": "none"}, "notes_on_the_results": {"notes": ["With 1% less and more volume (steps of 0.01 in ln V), and the shape and atoms relaxed, the pressure changes by +0.37 and −0.35 GPa, which is a bulk modulus of 35.9 GPa. Each 1% of volume changes a by 0.33%, b by 0.34% and c by 0.33%, and the angles too.", "The r²SCAN+rVV10 gap changes by −16 meV when squeezed and by +15 meV when stretched, so dE/d ln V is 1.58 eV and dE/dP is −44.0 meV per GPa.", "The least direct gap changes by −26 meV when squeezed and by +26 meV when stretched, so its dE/d ln V is 2.61 eV and its dE/dP is −72.8 meV per GPa.", "The remaining notes are on the crystal's structure and ground state.", "An estimate puts this formula's other structure higher. It rests on a stored DFT result in the DFT code's r²SCAN, shifted by a fit to the scale of the DFT code's r²SCAN+rVV10. Only the shift depends on a structure that a learned potential relaxed.", "In r²SCAN+rVV10, a gap as narrow as this crystal's is often half the real one, or less."]}, "run_times": {"this_property": ["r²SCAN+rVV10 relaxation in a fixed cell, 7 runs (40 atoms, 36 k-points): from 43 s (1 step) to 2.2 min (6 steps) on 16 vCPUs (AMD EPYC), summing to 10 min.", "r²SCAN+rVV10 single point with band energies, 3 runs (40 atoms, 16 k-points, bands at 21 k-points): 41 to 43 s each on 16 vCPUs (AMD EPYC), summing to 2.1 min.", "Together these used 3.3 vCPU-hours."]}}